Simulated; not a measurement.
{"series": "on Si(111), with one H on each top Si atom: a precursor of Si binds at Si–H and loses Cl as HCl", "what_changes": "the rest of the precursor", "about": "These values are gathered from the members' own records, and the series may have further members that aren't given here. A pair of members is compared in the methods that have both. The methods disagree on it if two put it in opposite orders, each by more than any stated margin, and it's otherwise too close to tell if one is within that margin. Signs are counted likewise. A percentage is null where the mean size is within the margin. Agreement between methods doesn't show that they're right.", "quantities": [{"quantity": "the barrier from the lowest earlier minimum on the surface to the saddle, in eV", "methods_and_checks": ["Plane-wave PAW DFT on slabs in VASP 6.6.1, with no zero-point terms. A learned potential proposed the structures, r²SCAN+rVV10 converged them, and any other method is a single point on those. This sort of step hasn't been checked against measurements. Where 17 of our saddles' energies from the gas were set against experiments, mostly for small molecules on silicon and metals, r²SCAN+rVV10 was off by 0.38 eV on average (70% of their mean size), and too low in 16. On the same structures the error was 0.30 eV (55%) in rev-vdW-DF2, 0.28 eV (51%) in RPBE. These checks, and any counts of repeated searches, are from calculations in our DFT code, another code. On our DFT code's structures for 81 cases, VASP's barriers and energies differed from that code's by a mean 0.016 eV in r²SCAN+rVV10 (1.4% of their mean size), by 0.009 eV or less in HSE06-D3(BJ) and RPBE (under 1%), and by 0.031 eV in rev-vdW-DF2 (3%). In the 38 quickest of 64 cases that were repeated whole, r²SCAN+rVV10's values differed by a median 0.013 eV (1%). But three of those searches ended with another path or site, and had values up to fourfold, or 1.5 eV, apart. RPBE has no dispersion term, so can put a state that dispersion binds, as it does a large adsorbed molecule, far too high. The methods' agreement is therefore also counted without it. A value “on a cluster” is a hybrid's on the slab, corrected to the named method on a cluster that is cut from it, and so isn't independent of that hybrid's."], "members": [{"member": "SiCl₄", "r²SCAN+rVV10": 2.69, "CCSD(T) on a cluster": 2.96, "HSE06-D3(BJ)": 2.64, "rev-vdW-DF2": 2.43, "RPBE": 3.12, "ωB97M-V on a cluster": 2.95}, {"member": "Si₂Cl₆", "r²SCAN+rVV10": 2.44, "HSE06-D3(BJ)": 2.38, "rev-vdW-DF2": 2.2, "RPBE": 3.05, "ωB97M-V on a cluster": 2.69}], "agreement": {"margin": 0.03, "all methods but CCSD(T) on a cluster and RPBE and ωB97M-V on a cluster": {"on_each_member's_sign": {"agree": 2, "disagree": 0}, "on_each_pair's_order": {"agree": 1, "disagree": 0}}, "all methods": {"on_each_member's_sign": {"agree": 2, "disagree": 0}, "on_each_pair's_order": {"agree": 1, "disagree": 0}}, "HSE06-D3(BJ) against r²SCAN+rVV10": {"on_each_member's_sign": {"agree": 2, "disagree": 0}, "on_each_pair's_order": {"agree": 1, "disagree": 0}, "mean_difference": -0.055, "mean_absolute_difference_as_percent_of_the_mean_size": 2.1, "mean_absolute_difference_in_changes_between_members_as_percent_of_their_mean_size": 4.0}, "rev-vdW-DF2 against r²SCAN+rVV10": {"on_each_member's_sign": {"agree": 2, "disagree": 0}, "on_each_pair's_order": {"agree": 1, "disagree": 0}, "mean_difference": -0.25, "mean_absolute_difference_as_percent_of_the_mean_size": 9.7, "mean_absolute_difference_in_changes_between_members_as_percent_of_their_mean_size": 8.0}, "RPBE against r²SCAN+rVV10": {"on_each_member's_sign": {"agree": 2, "disagree": 0}, "on_each_pair's_order": {"agree": 1, "disagree": 0}, "mean_difference": 0.52, "mean_absolute_difference_as_percent_of_the_mean_size": 20.3, "mean_absolute_difference_in_changes_between_members_as_percent_of_their_mean_size": 72.0}, "ωB97M-V on a cluster against r²SCAN+rVV10": {"on_each_member's_sign": {"agree": 2, "disagree": 0}, "on_each_pair's_order": {"agree": 1, "disagree": 0}, "mean_difference": 0.255, "mean_absolute_difference_as_percent_of_the_mean_size": 9.9, "mean_absolute_difference_in_changes_between_members_as_percent_of_their_mean_size": 4.0}}}, {"quantity": "the largest rise on the whole way from the reactants to the products, any desorption included, in eV", "methods_and_checks": ["Plane-wave PAW DFT on slabs in VASP 6.6.1, with no zero-point terms. A learned potential proposed the structures, r²SCAN+rVV10 converged them, and any other method is a single point on those. This sort of step hasn't been checked against measurements. Where 17 of our saddles' energies from the gas were set against experiments, mostly for small molecules on silicon and metals, r²SCAN+rVV10 was off by 0.38 eV on average (70% of their mean size), and too low in 16. On the same structures the error was 0.30 eV (55%) in rev-vdW-DF2, 0.28 eV (51%) in RPBE. These checks, and any counts of repeated searches, are from calculations in our DFT code, another code. On our DFT code's structures for 81 cases, VASP's barriers and energies differed from that code's by a mean 0.016 eV in r²SCAN+rVV10 (1.4% of their mean size), by 0.009 eV or less in HSE06-D3(BJ) and RPBE (under 1%), and by 0.031 eV in rev-vdW-DF2 (3%). In the 38 quickest of 64 cases that were repeated whole, r²SCAN+rVV10's values differed by a median 0.013 eV (1%). But three of those searches ended with another path or site, and had values up to fourfold, or 1.5 eV, apart. RPBE has no dispersion term, so can put a state that dispersion binds, as it does a large adsorbed molecule, far too high. The methods' agreement is therefore also counted without it. A value “on a cluster” is a hybrid's on the slab, corrected to the named method on a cluster that is cut from it, and so isn't independent of that hybrid's."], "members": [{"member": "SiCl₄", "r²SCAN+rVV10": 2.69, "CCSD(T) on a cluster": 2.96, "HSE06-D3(BJ)": 2.64, "rev-vdW-DF2": 2.43, "RPBE": 3.27, "ωB97M-V on a cluster": 2.95}, {"member": "Si₂Cl₆", "r²SCAN+rVV10": 2.44, "HSE06-D3(BJ)": 2.38, "rev-vdW-DF2": 2.2, "RPBE": 3.22, "ωB97M-V on a cluster": 2.69}], "agreement": {"margin": 0.03, "all methods but CCSD(T) on a cluster and RPBE and ωB97M-V on a cluster": {"on_each_member's_sign": {"agree": 2, "disagree": 0}, "on_each_pair's_order": {"agree": 1, "disagree": 0}}, "all methods": {"on_each_member's_sign": {"agree": 2, "disagree": 0}, "on_each_pair's_order": {"agree": 1, "disagree": 0}}, "HSE06-D3(BJ) against r²SCAN+rVV10": {"on_each_member's_sign": {"agree": 2, "disagree": 0}, "on_each_pair's_order": {"agree": 1, "disagree": 0}, "mean_difference": -0.055, "mean_absolute_difference_as_percent_of_the_mean_size": 2.1, "mean_absolute_difference_in_changes_between_members_as_percent_of_their_mean_size": 4.0}, "rev-vdW-DF2 against r²SCAN+rVV10": {"on_each_member's_sign": {"agree": 2, "disagree": 0}, "on_each_pair's_order": {"agree": 1, "disagree": 0}, "mean_difference": -0.25, "mean_absolute_difference_as_percent_of_the_mean_size": 9.7, "mean_absolute_difference_in_changes_between_members_as_percent_of_their_mean_size": 8.0}, "RPBE against r²SCAN+rVV10": {"on_each_member's_sign": {"agree": 2, "disagree": 0}, "on_each_pair's_order": {"agree": 1, "disagree": 0}, "mean_difference": 0.68, "mean_absolute_difference_as_percent_of_the_mean_size": 26.5, "mean_absolute_difference_in_changes_between_members_as_percent_of_their_mean_size": 80.0}, "ωB97M-V on a cluster against r²SCAN+rVV10": {"on_each_member's_sign": {"agree": 2, "disagree": 0}, "on_each_pair's_order": {"agree": 1, "disagree": 0}, "mean_difference": 0.255, "mean_absolute_difference_as_percent_of_the_mean_size": 9.9, "mean_absolute_difference_in_changes_between_members_as_percent_of_their_mean_size": 4.0}}}, {"quantity": "the saddle's energy from the gas, in eV", "methods_and_checks": ["Plane-wave PAW DFT on slabs in VASP 6.6.1, with no zero-point terms. A learned potential proposed the structures, r²SCAN+rVV10 converged them, and any other method is a single point on those. This sort of step hasn't been checked against measurements. Where 17 of our saddles' energies from the gas were set against experiments, mostly for small molecules on silicon and metals, r²SCAN+rVV10 was off by 0.38 eV on average (70% of their mean size), and too low in 16. On the same structures the error was 0.30 eV (55%) in rev-vdW-DF2, 0.28 eV (51%) in RPBE. These checks, and any counts of repeated searches, are from calculations in our DFT code, another code. On our DFT code's structures for 81 cases, VASP's barriers and energies differed from that code's by a mean 0.016 eV in r²SCAN+rVV10 (1.4% of their mean size), by 0.009 eV or less in HSE06-D3(BJ) and RPBE (under 1%), and by 0.031 eV in rev-vdW-DF2 (3%). In the 38 quickest of 64 cases that were repeated whole, r²SCAN+rVV10's values differed by a median 0.013 eV (1%). But three of those searches ended with another path or site, and had values up to fourfold, or 1.5 eV, apart. RPBE has no dispersion term, so can put a state that dispersion binds, as it does a large adsorbed molecule, far too high. The methods' agreement is therefore also counted without it. A value “on a cluster” is a hybrid's on the slab, corrected to the named method on a cluster that is cut from it, and so isn't independent of that hybrid's."], "members": [{"member": "SiCl₄", "r²SCAN+rVV10": 2.42, "CCSD(T) on a cluster": 2.61, "HSE06-D3(BJ)": 2.23, "rev-vdW-DF2": 2.12, "RPBE": 3.27, "ωB97M-V on a cluster": 2.58}, {"member": "Si₂Cl₆", "r²SCAN+rVV10": 2.1, "HSE06-D3(BJ)": 1.88, "rev-vdW-DF2": 1.83, "RPBE": 3.22, "ωB97M-V on a cluster": 2.23}], "agreement": {"margin": 0.03, "all methods but CCSD(T) on a cluster and RPBE and ωB97M-V on a cluster": {"on_each_member's_sign": {"agree": 2, "disagree": 0}, "on_each_pair's_order": {"agree": 1, "disagree": 0}}, "all methods": {"on_each_member's_sign": {"agree": 2, "disagree": 0}, "on_each_pair's_order": {"agree": 1, "disagree": 0}}, "HSE06-D3(BJ) against r²SCAN+rVV10": {"on_each_member's_sign": {"agree": 2, "disagree": 0}, "on_each_pair's_order": {"agree": 1, "disagree": 0}, "mean_difference": -0.205, "mean_absolute_difference_as_percent_of_the_mean_size": 9.1, "mean_absolute_difference_in_changes_between_members_as_percent_of_their_mean_size": 9.4}, "rev-vdW-DF2 against r²SCAN+rVV10": {"on_each_member's_sign": {"agree": 2, "disagree": 0}, "on_each_pair's_order": {"agree": 1, "disagree": 0}, "mean_difference": -0.285, "mean_absolute_difference_as_percent_of_the_mean_size": 12.6, "mean_absolute_difference_in_changes_between_members_as_percent_of_their_mean_size": 9.4}, "RPBE against r²SCAN+rVV10": {"on_each_member's_sign": {"agree": 2, "disagree": 0}, "on_each_pair's_order": {"agree": 1, "disagree": 0}, "mean_difference": 0.985, "mean_absolute_difference_as_percent_of_the_mean_size": 43.6, "mean_absolute_difference_in_changes_between_members_as_percent_of_their_mean_size": 84.4}, "ωB97M-V on a cluster against r²SCAN+rVV10": {"on_each_member's_sign": {"agree": 2, "disagree": 0}, "on_each_pair's_order": {"agree": 1, "disagree": 0}, "mean_difference": 0.145, "mean_absolute_difference_as_percent_of_the_mean_size": 6.4, "mean_absolute_difference_in_changes_between_members_as_percent_of_their_mean_size": 9.4}}}, {"quantity": "the adsorption energy, in eV", "methods_and_checks": ["Plane-wave PAW DFT on slabs in VASP 6.6.1, with no zero-point terms. A learned potential proposed the structures, r²SCAN+rVV10 converged them, and any other method is a single point on those. This sort of step hasn't been checked against measurements. Where 17 of our saddles' energies from the gas were set against experiments, mostly for small molecules on silicon and metals, r²SCAN+rVV10 was off by 0.38 eV on average (70% of their mean size), and too low in 16. On the same structures the error was 0.30 eV (55%) in rev-vdW-DF2, 0.28 eV (51%) in RPBE. These checks, and any counts of repeated searches, are from calculations in our DFT code, another code. On our DFT code's structures for 81 cases, VASP's barriers and energies differed from that code's by a mean 0.016 eV in r²SCAN+rVV10 (1.4% of their mean size), by 0.009 eV or less in HSE06-D3(BJ) and RPBE (under 1%), and by 0.031 eV in rev-vdW-DF2 (3%). In the 38 quickest of 64 cases that were repeated whole, r²SCAN+rVV10's values differed by a median 0.013 eV (1%). But three of those searches ended with another path or site, and had values up to fourfold, or 1.5 eV, apart. RPBE has no dispersion term, so can put a state that dispersion binds, as it does a large adsorbed molecule, far too high. The methods' agreement is therefore also counted without it. A value “on a cluster” is a hybrid's on the slab, corrected to the named method on a cluster that is cut from it, and so isn't independent of that hybrid's."], "members": [{"member": "SiCl₄", "r²SCAN+rVV10": -0.27, "CCSD(T) on a cluster": -0.36, "HSE06-D3(BJ)": -0.41, "rev-vdW-DF2": -0.31, "RPBE": 0.14, "ωB97M-V on a cluster": -0.38}, {"member": "Si₂Cl₆", "r²SCAN+rVV10": -0.34, "HSE06-D3(BJ)": -0.5, "rev-vdW-DF2": -0.37, "RPBE": 0.17, "ωB97M-V on a cluster": -0.46}], "agreement": {"margin": 0.03, "all methods but CCSD(T) on a cluster and RPBE and ωB97M-V on a cluster": {"on_each_member's_sign": {"agree": 2, "disagree": 0}, "on_each_pair's_order": {"agree": 1, "disagree": 0}}, "all methods": {"on_each_member's_sign": {"agree": 0, "disagree": 2}, "on_each_pair's_order": {"agree": 0, "disagree": 0, "too_close_to_tell": 1}}, "HSE06-D3(BJ) against r²SCAN+rVV10": {"on_each_member's_sign": {"agree": 2, "disagree": 0}, "on_each_pair's_order": {"agree": 1, "disagree": 0}, "mean_difference": -0.15, "mean_absolute_difference_as_percent_of_the_mean_size": 49.2, "mean_absolute_difference_in_changes_between_members_as_percent_of_their_mean_size": 28.6}, "rev-vdW-DF2 against r²SCAN+rVV10": {"on_each_member's_sign": {"agree": 2, "disagree": 0}, "on_each_pair's_order": {"agree": 1, "disagree": 0}, "mean_difference": -0.035, "mean_absolute_difference_as_percent_of_the_mean_size": 11.5, "mean_absolute_difference_in_changes_between_members_as_percent_of_their_mean_size": 14.3}, "RPBE against r²SCAN+rVV10": {"on_each_member's_sign": {"agree": 0, "disagree": 2}, "on_each_pair's_order": {"agree": 0, "disagree": 0, "too_close_to_tell": 1}, "mean_difference": 0.46, "mean_absolute_difference_as_percent_of_the_mean_size": 150.8, "mean_absolute_difference_in_changes_between_members_as_percent_of_their_mean_size": 142.9}, "ωB97M-V on a cluster against r²SCAN+rVV10": {"on_each_member's_sign": {"agree": 2, "disagree": 0}, "on_each_pair's_order": {"agree": 1, "disagree": 0}, "mean_difference": -0.115, "mean_absolute_difference_as_percent_of_the_mean_size": 37.7, "mean_absolute_difference_in_changes_between_members_as_percent_of_their_mean_size": 14.3}}}, {"quantity": "the reaction energy, in eV", "methods_and_checks": ["Plane-wave PAW DFT on slabs in VASP 6.6.1, with no zero-point terms. A learned potential proposed the structures, r²SCAN+rVV10 converged them, and any other method is a single point on those. This sort of step hasn't been checked against measurements. Where 17 of our saddles' energies from the gas were set against experiments, mostly for small molecules on silicon and metals, r²SCAN+rVV10 was off by 0.38 eV on average (70% of their mean size), and too low in 16. On the same structures the error was 0.30 eV (55%) in rev-vdW-DF2, 0.28 eV (51%) in RPBE. These checks, and any counts of repeated searches, are from calculations in our DFT code, another code. On our DFT code's structures for 81 cases, VASP's barriers and energies differed from that code's by a mean 0.016 eV in r²SCAN+rVV10 (1.4% of their mean size), by 0.009 eV or less in HSE06-D3(BJ) and RPBE (under 1%), and by 0.031 eV in rev-vdW-DF2 (3%). In the 38 quickest of 64 cases that were repeated whole, r²SCAN+rVV10's values differed by a median 0.013 eV (1%). But three of those searches ended with another path or site, and had values up to fourfold, or 1.5 eV, apart. RPBE has no dispersion term, so can put a state that dispersion binds, as it does a large adsorbed molecule, far too high. The methods' agreement is therefore also counted without it. A value “on a cluster” is a hybrid's on the slab, corrected to the named method on a cluster that is cut from it, and so isn't independent of that hybrid's."], "members": [{"member": "SiCl₄", "r²SCAN+rVV10": 0.5, "HSE06-D3(BJ)": 0.18, "rev-vdW-DF2": 0.34, "RPBE": 0.96}, {"member": "Si₂Cl₆", "r²SCAN+rVV10": 0.55, "HSE06-D3(BJ)": 0.18, "rev-vdW-DF2": 0.39, "RPBE": 1.27, "ωB97M-V on a cluster": 0.38}], "agreement": {"margin": 0.03, "all methods but RPBE and ωB97M-V on a cluster": {"on_each_member's_sign": {"agree": 2, "disagree": 0}, "on_each_pair's_order": {"agree": 0, "disagree": 0, "too_close_to_tell": 1}}, "all methods": {"on_each_member's_sign": {"agree": 2, "disagree": 0}, "on_each_pair's_order": {"agree": 0, "disagree": 0, "too_close_to_tell": 1}}, "HSE06-D3(BJ) against r²SCAN+rVV10": {"on_each_member's_sign": {"agree": 2, "disagree": 0}, "on_each_pair's_order": {"agree": 0, "disagree": 0, "too_close_to_tell": 1}, "mean_difference": -0.345, "mean_absolute_difference_as_percent_of_the_mean_size": 65.7, "mean_absolute_difference_in_changes_between_members_as_percent_of_their_mean_size": 100.0}, "rev-vdW-DF2 against r²SCAN+rVV10": {"on_each_member's_sign": {"agree": 2, "disagree": 0}, "on_each_pair's_order": {"agree": 1, "disagree": 0}, "mean_difference": -0.16, "mean_absolute_difference_as_percent_of_the_mean_size": 30.5, "mean_absolute_difference_in_changes_between_members_as_percent_of_their_mean_size": 0.0}, "RPBE against r²SCAN+rVV10": {"on_each_member's_sign": {"agree": 2, "disagree": 0}, "on_each_pair's_order": {"agree": 1, "disagree": 0}, "mean_difference": 0.59, "mean_absolute_difference_as_percent_of_the_mean_size": 112.4, "mean_absolute_difference_in_changes_between_members_as_percent_of_their_mean_size": 520.0}}}]}